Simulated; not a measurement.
{"formula": "Mn2HfSe6", "space_group": "C2/m", "property": "band gap", "method": {"name": "HSE06, without phonons or spin–orbit coupling", "program": "dft", "known_error": "In our tests on 44 magnetic insulators of 3d metals, HSE06 missed the measured gap, mostly an edge of absorption, by 0.7 eV on average, and was usually too wide."}, "notes": ["Whether the gap is direct is judged in the zone of the magnetic cell, which is twice as large as the crystal's primitive cell and folds its bands.", "HSE06 can hold up moments and open a false gap in a compound that is really a metal, as many with one d electron or a mixed valence are.", "The remaining notes are on the crystal's structure and ground state.", "r²SCAN+rVV10 can choose the wrong magnetic order, or give one to a crystal that really has none."], "caution": "The crystal's structure or ground state is in some doubt; see the notes after the results.", "structure": {"cell": {"a": 13.764, "b": 3.631, "c": 8.472, "beta": 106.5}, "sites": [["Mn", "4i", 0.332, 0, 0.6701], ["Hf", "2a", 0, 0, 0], ["Se", "4i", 0.1503, 0, 0.521], ["Se", "4i", 0.1987, 0, 0.1457], ["Se", "4i", 0.478, 0, 0.2144]], "relaxed_in": "r²SCAN+rVV10", "starting_structure": "a calculated one from the Alexandria database"}, "values": {"band_gap_eV": 0.34, "gap_type": "indirect", "least_direct_gap_eV": 0.63}, "ground_state": {"method": "r²SCAN+rVV10", "program": "dft", "energy_above_hull_meV_per_atom": 26, "band_gap_eV": 0.24, "band_gap_with_spin_orbit_eV": 0.12, "magnetic_order": "antiferromagnetic"}, "notes_on_the_results": {"notes": ["The remaining notes are on the crystal's structure and ground state.", "The ground state's band edges weren't searched for again with spin–orbit coupling, so its gap with that may be too wide.", "Calculated moments can open a gap as narrow as this crystal's in one that is really a metal, as r²SCAN's do in TaSe₂, though a real gap may also be wider."]}, "run_times": {"this_property": ["HSE06 single point with band energies, 3 runs (18 atoms, 24 k-points, spin-polarised): from 3.0 min (bands at 6 k-points) to 3.1 min (bands at 11 k-points) on 16 vCPUs (AMD EPYC), summing to 9.1 min.", "PBEsol+U single point, 6 runs (18 atoms, 12 k-points, spin-polarised): 17 to 30 s each on 4 vCPUs (AMD EPYC), summing to 2.3 min.", "PBEsol+U search for the lowest filling of the orbitals (18 atoms, 12 k-points, spin-polarised, light settings): 41 s on 4 vCPUs (AMD EPYC).", "HSE06 single point with band energies (18 atoms, 24 k-points, bands at 6 k-points, spin-polarised): 17 min on 16 vCPUs (AMD EPYC).", "Together these used 7.1 vCPU-hours."]}}